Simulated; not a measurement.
{"formula": "HfTi4Bi", "space_group": "C2/m", "property": "altermagnetism and spin splitting", "method": {"name": "r²SCAN", "program": "dft", "known_error": "Its classing of a given order agreed with a second analysis for all 137 antiferromagnets in our tests, so it is as sure as the calculated order and structure."}, "notes": ["The values leave out spin–orbit coupling.", "The remaining notes are on the crystal's structure and ground state.", "r²SCAN can give a metal moments that are too large, or that the real one lacks, and can choose the wrong order."], "caution": "The crystal's structure or ground state is in some doubt; see the notes after the results.", "structure": {"cell": {"a": 10.162, "b": 3.741, "c": 6.431, "beta": 108.57}, "sites": [["Hf", "2a", 0, 0, 0], ["Ti", "4i", 0.3256, 0, 0.1569], ["Ti", "4i", 0.3248, 0, 0.6662], ["Bi", "2c", 0, 0, 0.5]], "relaxed_in": "r²SCAN", "starting_structure": "a calculated one from the Alexandria database"}, "values": {"is_altermagnet": false, "largest_spin_moment_within_a_sphere_μB": 0.83}, "ground_state": {"method": "r²SCAN", "program": "dft", "energy_above_hull_meV_per_atom": 9, "magnetic_order": "antiferromagnetic"}, "notes_on_the_results": {"notes": ["In the calculated order, spins are opposed in half of the Ti1–Ti1 pairs at 2.82 Å and in half of the Ti1–Ti2 pairs at 2.87 Å. An element's sites are numbered as they come in the structure. The real crystal's pattern can be another.", "It isn't an altermagnet, since a translation takes one spin's atoms to the other's, which makes the two spins' bands the same at every k-point. None of the orders that were searched is one.", "The remaining notes are on the crystal's structure and ground state.", "In its magnetic order, a distortion strains the crystal by up to 0.5%, which is averaged out in the structure that is given."]}}